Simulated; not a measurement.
{"formula": "PrCu2Ge2", "space_group": "I4/mmm", "property": "relaxed structure and formation energy", "method": {"name": "r²SCAN", "program": "our DFT code", "known_error": "On compounds of trivalent lanthanides with 4f in the core in our tests, it missed measured volumes by 1.5% and five formation enthalpies by 0.1 eV per atom on average. Its competing phases and elements may have used one too. Put on one zero, their energies agreed within 0.13 meV per atom in nine of ten, but about one magnetic run in fifty ended in another state."}, "notes": ["A learned potential took the relaxation's first steps, and DFT finished it. No distortion of lower symmetry was looked for, except any that an order of spins or orbitals brings, so the crystal may be unstable against one.", "The hull is built from a list of measured and predicted phases of these elements, in the same method. Most of those were relaxed by a learned potential and then loosely by DFT, which in a few left the potential's cell as it was.", "The states at the Fermi level are averaged over about 0.1 eV.", "The formation energy is relative to double hcp Pr, fcc Cu and diamond Ge.", "Pr is calculated as trivalent, with its 4f electrons held in the core, so their moment and levels are left out. Its PAW file is pslibrary's, regenerated with an added f projector that was set by agreement with VASP.", "Holding 4f in the core leaves false steps in formation energy from one lanthanide to the next. The energy above the hull mostly cancels these steps. A frozen 4f shell overstates the lanthanides' contraction. In our r²SCAN tests against measured cells, insulators' volumes were typically 2% too large with Pr or Nd and 1 to 2% too small with Dy to Tm, against 0.5% too large with Y, La or Lu."], "caution": "Some of these results are doubtful; see the notes after them.", "values": {"formation_energy_eV_per_atom": -0.582, "energy_above_hull_meV_per_atom": 0, "band_gap_eV": 0.0, "states_at_fermi_level_per_eV_per_atom": 0.25, "unenhanced_sommerfeld_coefficient_mJ_per_K2_per_mol_of_atoms": 0.59, "density_g_per_cm3": 7.77, "volume_Å3_per_atom": 17.66, "magnetic_order_without_4f_moments": "none", "dimensions_of_bonding": 3, "is_polar": false, "nearest_neighbours_Å": {"Cu–Ge": 2.44, "Pr–Ge": 3.21}, "neighbours": {"Pr": "8 Ge at 3.21 Å and 8 Cu at 3.29 Å [2 more Ge at 3.82 Å]", "Cu": "4 Ge at 2.44 Å, 4 Cu at 2.95 Å and 4 Pr at 3.29 Å", "Ge": "4 Cu at 2.44 Å, 1 Ge at 2.53 Å and 4 Pr at 3.21 Å [1 more Pr at 3.82 Å]"}, "lowest_mixture_of_other_formulas": [{"formula": "PrCuGe2", "space_group": "Cmcm", "share_of_atoms": 0.8, "formation_energy_eV_per_atom": -0.635, "structure_is_from": "the Materials Project"}, {"formula": "Cu", "share_of_atoms": 0.2}], "energy_above_that_mixture_meV_per_atom": -74}, "structure": {"cell": {"a": 4.166, "c": 10.171}, "sites": [["Pr", "2a", 0, 0, 0], ["Cu", "4d", 0, 0.5, 0.25], ["Ge", "4e", 0, 0, 0.3757]], "relaxed_in": "r²SCAN", "before_relaxation": {"source": "a calculated one from the Materials Project", "space_group": "I4/mmm", "cell": {"a": 4.163, "c": 10.166}, "sites": [["Pr", "2a", 0, 0, 0], ["Cu", "4d", 0, 0.5, 0.25], ["Ge", "4e", 0, 0, 0.3755]]}}, "measured": ["The measured Néel temperature is 15 K, from the specific heat (quoted by Szytuła, Materials Science-Poland, 2007). The calculation holds the 4f electrons of Pr in the core, and so leaves out their moments."], "notes_on_the_results": {"notes": ["Learned potentials relaxed some other structures of this formula and put them higher, and DFT didn't calculate them, so one may still be lower. The nearest is in space group P4/nmm, and is estimated to lie about 30 meV per atom higher.", "The relaxed crystal is itself among the listed phases, one from the Materials Project, and the Materials Project or the COD lists a sample in its space group.", "No lower state came from starting with parallel spins."]}, "run_times": {"relaxation_and_ground_state": ["The learned potential PET-OMat, first guess at the structure, which DFT may not use (5 atoms): 11 s on 4 vCPUs (AMD EPYC).", "Our DFT code, r²SCAN single point, 5 runs (5 atoms): from 7 s (400 k-points, light settings) to 11 s (972 k-points) on 4 vCPUs (AMD EPYC), summing to 42 s.", "Our DFT code, r²SCAN relaxation, 2 runs (5 atoms): 14 s (512 k-points, 6 steps) and 19 s (972 k-points, 5 steps) on 4 vCPUs (AMD EPYC).", "Our DFT code, r²SCAN single point with band energies (5 atoms, 512 k-points, bands at 210 k-points): 16 s on 4 vCPUs (AMD EPYC).", "Together these used 6.8 vCPU-minutes."]}}